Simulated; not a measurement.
{"formula": "Cs2BeF4", "space_group": "Pnma", "property": "Bader charges", "method": {"name": "r²SCAN, with Bader's analysis of the density", "program": "our DFT code", "known_error": "In our tests on over 100 crystals, our DFT code's and VASP's mean charges of an element differed by 0.01 e in the median, and by about 0.3 e at most, in perchlorates, where our DFT code's match a calculation with all the electrons."}, "notes": ["A Bader charge is not an oxidation state: in a salt it's usually smaller, and in an alloy it also counts how the atoms share the space.", "Our own script averages the atoms' charges, and gives any maximum of the density on a bond between two like atoms of a non-metal or metalloid to those atoms.", "The remaining notes are on the crystal's structure and ground state.", "The gap of a halide in r²SCAN is typically 25 to 35% too narrow, by our tests."], "caution": "The crystal's structure or ground state is in some doubt; see the notes after the results.", "structure": {"cell": {"a": 8.155, "b": 6.129, "c": 10.698}, "sites": [["Cs", "4c", 0.0149, 0.25, 0.1878], ["Cs", "4c", 0.3369, 0.25, 0.905], ["Be", "4c", 0.256, 0.25, 0.5838], ["F", "4c", 0.1947, 0.25, 0.4454], ["F", "4c", 0.4458, 0.25, 0.5918], ["F", "8d", 0.1872, 0.0425, 0.6494]], "relaxed_in": "r²SCAN", "starting_structure": "a calculated one from the Materials Project"}, "values": {"mean_charges_e": {"Cs": 0.92, "Be": 1.78, "F": -0.91}, "mean_basin_volumes_Å3": {"Cs": 33.6, "Be": 1.3, "F": 16.3}}, "ground_state": {"method": "r²SCAN", "program": "our DFT code", "energy_above_hull_meV_per_atom": 0, "magnetic_order": "none"}, "notes_on_the_results": {"notes": ["The remaining notes are on the crystal's structure and ground state.", "Learned potentials relaxed some other structures of this formula and put them higher, and DFT didn't calculate them, so one may still be lower."]}, "run_times": {"this_property": ["Our DFT code, r²SCAN single point with Bader charges (28 atoms, 72 k-points): 15 s on 16 vCPUs (AMD EPYC)."]}}